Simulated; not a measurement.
{"formula": "LiCdScCl6", "space_group": "P-31c", "property": "spin–orbit splittings at the band edges", "method": {"name": "r²SCAN with spin–orbit coupling", "program": "dft", "known_error": "In our tests on 11 semiconductors with no atom heavier than tellurium, r²SCAN's split-off energies were typically 5% under the measured ones (in Carrier and Wei, arXiv:cond-mat/0403409), while its gaps are usually too narrow, and its spin splittings have had only one test against measurement (Sakano et al., arXiv:1205.3005)."}, "notes": ["The bands, and so the gap, were made self-consistent with spin–orbit coupling, with no atom moved.", "The crystal has an inversion, which with time reversal keeps every level twofold, so no band's spins are split.", "The remaining notes are on the crystal's structure and ground state.", "The gap of a halide in r²SCAN is typically 25 to 35% too narrow, by our tests."], "structure": {"cell": {"a": 6.456, "c": 11.679}, "sites": [["Li", "2b", 0, 0, 0], ["Cd", "2c", "1/3", "2/3", 0.25], ["Sc", "2d", "2/3", "1/3", 0.25], ["Cl", "12i", 0.0164, 0.35, 0.627]], "relaxed_in": "r²SCAN", "starting_structure": "a calculated one from the Alexandria database"}, "values": {"r²SCAN_gap_without_the_coupling_eV": 4.1, "r²SCAN_gap_with_the_coupling_eV": 4.09, "valence_top_at": "Γ", "conduction_bottom_at": "M", "valence_spin_splitting_meV": 0, "valence_spin_splitting_coefficient_α_eV_Å": 0, "conduction_spin_splitting_meV": 0, "conduction_spin_splitting_coefficient_α_eV_Å": 0}, "ground_state": {"method": "r²SCAN", "program": "dft", "energy_above_hull_meV_per_atom": 23, "magnetic_order": "none"}, "notes_on_the_results": {"notes": ["Without the coupling, neither edge is a threefold level that lies clear of the other bands, so no split-off energy is given."]}, "run_times": {"this_property": ["r²SCAN+SOC single point with band energies (18 atoms, 32 k-points, with a search for the band edges over many further k-points): 26 s on 16 vCPUs (Intel Xeon)."]}}